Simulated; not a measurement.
{"formula": "Ta6Zn7", "space_group": "R-3m", "property": "Raman spectrum", "method": {"name": "harmonic modes at Γ, from force constants by perturbation theory in r²SCAN", "program": "The DFT code, with our own scripts for the modes and their symmetries", "known_error": "In our tests on 8 metals, half of 23 measured Raman lines were met within 2.1%, but three were 13 to 15% off."}, "notes": ["The lines' areas aren't calculated.", "The k-points can move a metal's low modes far: in our tests a denser mesh raised one by half in one metal, and made a large imaginary one real in another.", "The values leave out spin–orbit coupling."], "caution": "Some of these results are doubtful; see the notes after them.", "values": {"lines_allowed_by_symmetry": 11, "strongest_line_cm-1": null, "strongest_line_percent_of_area": null, "strongest_line_efficiency_1e-9_per_cm_per_sr": null, "total_efficiency_1e-9_per_cm_per_sr": null, "lines": [{"frequency_cm-1": 80, "symmetry": "Eg", "kinetic_energy_and_motion": "Ta 70%, Zn 30%"}, {"frequency_cm-1": 133, "symmetry": "A1g", "kinetic_energy_and_motion": "Ta 100%"}, {"frequency_cm-1": 135, "symmetry": "Eg", "kinetic_energy_and_motion": "Ta 82%, Zn 18%"}, {"frequency_cm-1": 144, "symmetry": "Eg", "kinetic_energy_and_motion": "Ta 66%, Zn 34%"}, {"frequency_cm-1": 145, "symmetry": "A1g", "kinetic_energy_and_motion": "Ta 88%"}, {"frequency_cm-1": 155, "symmetry": "Eg", "kinetic_energy_and_motion": "Zn 58%, Ta 42%"}, {"frequency_cm-1": 172, "symmetry": "Eg", "kinetic_energy_and_motion": "Zn 67%, Ta 33%"}, {"frequency_cm-1": 183, "symmetry": "A1g", "kinetic_energy_and_motion": "Zn 85%, Ta 15%"}, {"frequency_cm-1": 219, "symmetry": "A1g", "kinetic_energy_and_motion": "Ta 97%"}, {"frequency_cm-1": 240, "symmetry": "Eg", "kinetic_energy_and_motion": "Zn 94%"}, {"frequency_cm-1": 296, "symmetry": "A1g", "kinetic_energy_and_motion": "Zn 99%"}], "optical_modes_by_where_symmetry_allows_them": {"Raman": "5A1g + 6Eg", "infrared": "5A2u + 6Eu", "neither Raman nor infrared": "A1u + A2g"}}, "structure": {"cell": {"a": 5.016, "c": 27.309}, "sites": [["Ta", "6c", 0, 0, 0.1648], ["Ta", "6c", 0, 0, 0.3506], ["Ta", "6c", 0, 0, 0.4544], ["Zn", "3a", 0, 0, 0], ["Zn", "18h", 0.1641, 0.8359, 0.7419]], "relaxed_in": "r²SCAN", "starting_structure": "a calculated one from the Materials Project"}, "ground_state": {"method": "r²SCAN", "program": "dft", "energy_above_hull_meV_per_atom": 0, "magnetic_order": "none"}, "notes_on_the_results": {"notes": ["In r²SCAN the crystal has no gap, so any laser would be in resonance.", "A separate calculation of its harmonic spectrum, by frozen waves, found no imaginary mode at its own wavevectors."]}, "run_times": {"this_property": ["r²SCAN DFPT Γ-point phonons with their ground state (13 atoms, 500 k-points): 37 min on 16 vCPUs (Intel Xeon)."]}}